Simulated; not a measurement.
{"formula": "Cs2UO2Cl4", "space_group": "C2/m", "property": "Seebeck coefficient against doping and temperature", "of": {"carriers": "electrons"}, "method": {"name": "Boltzmann equation at a constant relaxation time, on r²SCAN's bands with spin–orbit coupling and without rVV10", "program": "The DFT code and BoltzTraP2 26.3.1", "known_error": "In our only tests with gaps over 1 eV in r²SCAN, on three oxides and TiCoSb, whose gaps reach 2.2 eV, it fell short of all 14 measured coefficients, typically by a third."}, "notes": ["BoltzTraP2 interpolated the bands from 55 k-points that symmetry leaves distinct, and misses further points near the edges by about 1 meV.", "Each mass is that of one parabolic band with as many electrons and the same conductivity or Seebeck coefficient.", "While one sign of carrier conducts, the coefficient depends on how the relaxation time changes with energy, and not on its length. The second set of values has scattering in proportion to the density of states, which in doped crystals missed measurements by more, nearly always falling short, and sometimes had the wrong sign.", "The highest power factor is sought among the dopings of 10¹⁷ to 10²¹ per cm³ that give the coefficient the carriers' own sign, and leave the Fermi level within 0.5 eV of the gap.", "Doping only moves the Fermi level in the static crystal's bands, which is crude at 10²¹ per cm³. Phonon drag and polarons are left out, and whether the crystal can be so doped or so heated isn't calculated.", "The remaining notes are on the crystal's structure and ground state.", "Where empty 5f levels set the gap, that in r²SCAN+rVV10 can be far narrower than a hybrid functional's, and we haven't tested it against measurement.", "With spin–orbit coupling a gap in r²SCAN+rVV10 is usually too narrow, so it needn't be nearer the real one than the gap without."], "caution": "Some of these results are doubtful; see the notes after them.", "values": {"net_doping_per_cm3": [1e+18, 1e+19, 1e+20, 1e+21], "seebeck_coefficient_microvolt_per_K": {"300 K": [-768, -570, -370, -163], "600 K": [-784, -586, -387, -181], "900 K": [-797, -599, -400, -196]}, "seebeck_coefficient_with_scattering_by_density_of_states_microvolt_per_K": {"300 K": [-764, -566, -367, -161], "600 K": [-785, -587, -388, -183], "900 K": [-799, -601, -402, -198]}, "seebeck_coefficient_by_axis_microvolt_per_K": {"best conducting": {"300 K": [-769, -570, -371, -163], "600 K": [-783, -585, -386, -180], "900 K": [-796, -597, -398, -194]}, "second": {"300 K": [-753, -554, -355, -150], "600 K": [-786, -587, -389, -186], "900 K": [-805, -606, -408, -206]}, "third": {"300 K": [-797, -599, -399, -188], "600 K": [-802, -603, -404, -199], "900 K": [-813, -614, -416, -212]}}, "conductivity_over_relaxation_time_1e18_per_ohm_m_s": {"300 K": [0.00043, 0.0043, 0.043, 0.38], "600 K": [0.00021, 0.0021, 0.021, 0.19], "900 K": [0.00014, 0.0014, 0.013, 0.12]}, "conductivity_over_relaxation_time_by_axis_1e18_per_ohm_m_s": {"best conducting": {"300 K": [0.0011, 0.011, 0.11, 1.0], "600 K": [0.00056, 0.0056, 0.055, 0.49], "900 K": [0.00036, 0.0035, 0.035, 0.32]}, "second": {"300 K": [0.00011, 0.0011, 0.011, 0.089], "600 K": [5e-05, 0.0005, 0.005, 0.044], "900 K": [3.3e-05, 0.00033, 0.0032, 0.029]}, "third": {"300 K": [4.7e-05, 0.00047, 0.0047, 0.044], "600 K": [2.8e-05, 0.00027, 0.0027, 0.025], "900 K": [1.9e-05, 0.00019, 0.0019, 0.017]}}, "fermi_level_above_the_conduction_band_bottom_eV": {"300 K": [-0.21, -0.15, -0.09, -0.03], "600 K": [-0.44, -0.33, -0.21, -0.08], "900 K": [-0.68, -0.51, -0.33, -0.14]}, "conductivity_mass_in_electron_masses": {"300 K": [65, 65, 66, 75], "600 K": [130, 130, 130, 150], "900 K": [210, 210, 210, 230]}, "seebeck_mass_in_electron_masses": {"300 K": [8.4, 8.4, 8.3, 6.9], "600 K": [4.8, 4.8, 4.7, 4.1], "900 K": [3.5, 3.5, 3.5, 3.1]}, "highest_power_factor_over_relaxation_time_1e10_W_per_m_K2_s": {"300 K": 1.1, "600 K": 0.63, "900 K": 0.47}, "doping_at_that_power_factor_per_cm3": {"300 K": 6e+20, "600 K": 8e+20, "900 K": 9e+20}, "seebeck_coefficient_at_that_power_factor_microvolt_per_K": {"300 K": -206, "600 K": -206, "900 K": -206}, "gap_of_these_bands_eV": 2.3}, "structure": {"cell": {"a": 11.818, "b": 7.581, "c": 5.805, "beta": 101.41}, "sites": [["Cs", "4i", 0.3331, 0, 0.6756], ["U", "2a", 0, 0, 0], ["O", "4i", 0.1206, 0, 0.2394], ["Cl", "8j", 0.1009, 0.2543, 0.7945]], "relaxed_in": "r²SCAN+rVV10", "starting_structure": "a measured one from the Crystallography Open Database"}, "ground_state": {"method": "r²SCAN+rVV10", "program": "dft", "energy_above_hull_meV_per_atom": 0, "magnetic_order": "none"}, "notes_on_the_results": {"notes": ["The electrons are so heavy that they may hop rather than move in bands, which the calculation assumes.", "The bands have a gap of 2.30 eV, against a gap of 2.56 eV without spin–orbit coupling. r²SCAN puts empty f bands too low and filled ones too high, so these results would be unreliable if the narrow f bands of U lay near a band edge, which this calculation doesn't tell.", "Within 0.3 eV of their bottom, the conduction bands have minima at the zone-boundary point k = (0.5, 0.5, 0) (one valley) and at the zone-boundary point k = (0.5, 0.5, 0) (one valley, 0.14 eV higher). Here k is in the reciprocal axes of the conventional cell. Valleys with a barrier of under 15 meV between them count as one.", "The electrons are so heavy that their band is probably the f band of U, so these values are unreliable.", "The values without an axis are for grains of all orientations side by side. In so low a symmetry the axes are the conductivity's principal ones, which are found anew at each doping and temperature. It can conduct under 5% as well along the third as it does at best, so the coefficient there is of little use."]}, "run_times": {"this_property": ["r²SCAN single point, 2 runs (9 atoms): 7 s (36 k-points) and 21 s (180 k-points) on 4 vCPUs (AMD EPYC).", "r²SCAN single point with band energies, 2 runs (9 atoms, 36 k-points): 22 s (bands at 84 k-points) and 27 s (bands at 26 k-points) on 4 vCPUs.", "r²SCAN+SOC single point with band energies, 2 runs (9 atoms, 36 k-points): 10 s (bands at 28 k-points) and 14 s (bands at 55 k-points) on 16 vCPUs.", "BoltzTraP2, band interpolation and Boltzmann transport (9 atoms, 13 bands, 55 irreducible k-points): 5 s on 4 vCPUs (AMD EPYC).", "BoltzTraP2, band interpolation and search for valleys (9 atoms, 13 bands, 55 irreducible k-points): 2 s on 4 vCPUs (AMD EPYC).", "Together these used 12 vCPU-minutes."]}}